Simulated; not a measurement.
{"formula": "Y2RhPd", "space_group": "P4/mmm", "property": "optical response and colour of a metal", "method": {"name": "r²SCAN", "program": "dft", "known_error": "In our tests on 21 metals, its reflectance near 633 nm missed the measured one by 4 percentage points in the median, but by 19 to 28 in copper, TiN and AuAl₂, and in an earlier test by 38 in VN."}, "notes": ["The spectrum is that of independent particles, without local fields or spin–orbit coupling. The free electrons' damping isn't calculated, but taken as 0.1 eV. The transitions between bands are smeared by 0.1 eV, and their lifetimes, which would smooth peaks and dips, are left out.", "A reflectance is a flat surface's at normal incidence, and the colour is that of its mirror reflection in daylight. They and ε are means over polarisations. The film is free-standing and has that mean ε, and the sunlight is AM1.5G. The sphere is far smaller than the wavelength, and a value for a range is a mean over photon energy.", "The lowest plasmon is taken as the first energy at which ε₁ rises through zero with an ε₂ under 2, or under 5 if that zero is sharp. The strongest peak of energy loss can lie far higher. Over 8 eV ε₁ often grazes zero, so the plasmon can be many eV wide, and another zero could have counted. Its energy hasn't been tested against measurement."], "caution": "The crystal's structure or ground state is in some doubt; see the notes after the results.", "values": {"unscreened_plasma_energy_of_free_electrons_eV": 5.58, "least_unscreened_plasma_energy_over_polarisations_eV": 5.44, "polarisation_of_plasmon_and_onset": "none, as they are those of the mean ε", "lowest_plasmon_eV": 11.23, "interband_onset_eV": null, "reflectance_percent": {"450 nm": 36, "550 nm": 47, "633 nm": 57, "650 nm": 59}, "permittivity_at_633_nm": {"ε1": -5.4, "ε2": 9.5}, "interband_ε2": {"0.5 eV": 42, "0.75 eV": 24, "1 eV": 22, "1.25 eV": 18, "1.5 eV": 13, "2 eV": 8.9, "3 eV": 7.8, "5 eV": 9.0}, "plasmonic_quality_−ε1/ε2_at_633_nm": 0.57, "colour_CIELAB": {"L*": 74, "a*": 5, "b*": 13, "C*": 14}, "sunlight_absorbed_by_an_opaque_piece_percent": 40, "daylight_through_a_10_nm_film_percent": 45, "width_of_hyperbolic_range_eV": 0.0, "absorption_of_a_small_sphere_in_water_um2_per_um3": {"400 to 700 nm": 27, "700 to 1350 nm": 6.7}, "mean_interband_ε2_from_800_to_2500_nm": 22}, "structure": {"cell": {"a": 3.441, "c": 6.981}, "sites": [["Y", "2g", 0, 0, 0.2429], ["Rh", "1c", 0.5, 0.5, 0], ["Pd", "1d", 0.5, 0.5, 0.5]], "relaxed_in": "r²SCAN", "starting_structure": "a calculated one from the Alexandria database"}, "ground_state": {"method": "r²SCAN", "program": "dft", "energy_above_hull_meV_per_atom": 14, "magnetic_order": "none"}, "notes_on_the_results": {"notes": ["The free electrons' plasma energy is 5.58 eV (5.4 across c and 5.9 along c). The mean ε₁ first rises through zero at 2.53 eV, but with an ε₂ of 7.5 that is too damped to count as a plasmon. The lowest zero that is sharp, or has little loss, is the plasmon at 11.23 eV.", "Up to 8 eV, the mean ε₂ of the transitions between bands has a local peak of 11 at 4.4 eV. It is already over 1 at 0.3 eV, the lowest energy that is looked at, so no onset is given. A clear window, in which it stays under 1 just above the plasmon, is looked for only where the plasmon lies under 5 eV.", "At 633 nm, depending on the polarisation, it reflects 55% across c and 60% along c, a contrast of 5 points.", "The absorption of a small sphere of it in water has no strong, clear peak between 0.5 and 5 eV. The sphere's plasmon needs ε₁ near −3.5 and a small ε₂.", "From 4.86 eV to 5.16 eV, ε₁ is negative for one polarisation and positive for another, and that is the widest of several such stretches. But to count as hyperbolic it has to be larger in size than ε₂ in both, and no such range is 0.05 eV wide. Within that stretch it comes nearest at 5.00 eV, where ε is 0.79 + 9.0i across c and −0.58 + 9.1i along c.", "The remaining notes are on the crystal's structure and ground state.", "Learned potentials relaxed some other structures of this formula and put them higher, and DFT didn't calculate them, so one may still be lower."]}, "run_times": {"this_property": ["r²SCAN single point with independent-particle optics (4 atoms, 810 k-points, 45 empty bands, k·p interpolation between the k-points): 12 min on 4 vCPUs (AMD EPYC)."]}}